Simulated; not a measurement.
{"series": "CCHCHCHCHC* → 2 CHCHC*, on the clean faces of conductors", "what_changes": "the face", "about": "These values are gathered from the members' own records, and the series may have further members that aren't given here. A pair of members is compared in the methods that have both. The methods disagree on it if two put it in opposite orders, each by more than any stated margin, and it's otherwise too close to tell if one is within that margin. Signs are counted likewise. A percentage is null where the mean size is within the margin. Agreement between methods doesn't show that they're right.", "quantities": [{"quantity": "the reaction's energy, in eV", "methods_and_checks": ["Plane-wave PAW DFT. rev-vdW-DF2 made the structures and vibrations, from starts that learned potentials proposed, and r²SCAN+rVV10, optB88-vdW and RPBE are single points on those structures. optB88-vdW is close kin to rev-vdW-DF2, so their agreement shows little, and RPBE has no dispersion, so it binds large fragments too weakly. A star marks what is adsorbed. Each fragment is alone in its cell on a clean face, where a film that grows is crowded and rough. Energies are electronic, with no zero-point energy unless they say so. Against 9 binding energies of H, O and small molecules on Ru, Rh and Ir, derived from measurements, the mean absolute error was 0.33 eV (29% of the mean size) in rev-vdW-DF2, 0.49 (43%) in r²SCAN+rVV10, 0.33 (29%) in optB88-vdW and 0.29 (25%) in RPBE. In rev-vdW-DF2, all of them were too strong. RPBE's error is mostly that of NH₃ and two alkanes, which it binds too weakly or not at all. In rev-vdW-DF2, 7 differences between them of over 0.2 eV (0.61 on average) were 25% off, and 100% had the right sign. So rev-vdW-DF2 missed our pass mark (0.2 eV and 25%, with differences under 50% off and 85% right in sign). Trends between faces are barely tested. No measured case had a halogen, a precursor or a large ligand, or was on Mo or a compound."], "members": [{"member": "C54-TiSi₂(131)", "rev-vdW-DF2": -0.2, "r²SCAN+rVV10": -0.32, "optB88-vdW": -0.23, "RPBE": -0.24}, {"member": "Ir(111)", "rev-vdW-DF2": 0.52, "r²SCAN+rVV10": 0.44, "optB88-vdW": 0.59, "RPBE": 0.53}, {"member": "Mo₃Si(110)", "rev-vdW-DF2": -0.58, "r²SCAN+rVV10": -0.68, "optB88-vdW": -0.69, "RPBE": -0.74}, {"member": "Mo₅Si₃(110)", "rev-vdW-DF2": 0.54, "r²SCAN+rVV10": 0.56, "optB88-vdW": 0.66, "RPBE": 0.68}, {"member": "Ru(10-15)", "rev-vdW-DF2": -0.13, "r²SCAN+rVV10": -0.26, "optB88-vdW": -0.11, "RPBE": -0.17}], "agreement": {"margin": 0.05, "all methods but RPBE": {"on_each_member's_sign": {"agree": 5, "disagree": 0}, "on_each_pair's_order": {"agree": 9, "disagree": 0, "too_close_to_tell": 1}}, "all methods": {"on_each_member's_sign": {"agree": 5, "disagree": 0}, "on_each_pair's_order": {"agree": 9, "disagree": 0, "too_close_to_tell": 1}}, "r²SCAN+rVV10 against rev-vdW-DF2": {"on_each_member's_sign": {"agree": 5, "disagree": 0}, "on_each_pair's_order": {"agree": 9, "disagree": 0, "too_close_to_tell": 1}, "mean_difference": -0.082, "mean_absolute_difference_as_percent_of_the_mean_size": 22.8, "mean_absolute_difference_in_changes_between_members_as_percent_of_their_mean_size": 11.5}, "optB88-vdW against rev-vdW-DF2": {"on_each_member's_sign": {"agree": 5, "disagree": 0}, "on_each_pair's_order": {"agree": 9, "disagree": 0, "too_close_to_tell": 1}, "mean_difference": 0.014, "mean_absolute_difference_as_percent_of_the_mean_size": 17.8, "mean_absolute_difference_in_changes_between_members_as_percent_of_their_mean_size": 18.9}, "RPBE against rev-vdW-DF2": {"on_each_member's_sign": {"agree": 5, "disagree": 0}, "on_each_pair's_order": {"agree": 9, "disagree": 0, "too_close_to_tell": 1}, "mean_difference": -0.018, "mean_absolute_difference_as_percent_of_the_mean_size": 19.8, "mean_absolute_difference_in_changes_between_members_as_percent_of_their_mean_size": 22.0}}}, {"quantity": "the barrier, as the rise from the reactants to the highest of them, the top and the products, in eV", "methods_and_checks": ["Plane-wave PAW DFT. rev-vdW-DF2 made the structures and vibrations, from starts that learned potentials proposed, and r²SCAN+rVV10, optB88-vdW and RPBE are single points on those structures. optB88-vdW is close kin to rev-vdW-DF2, so their agreement shows little, and RPBE has no dispersion, so it binds large fragments too weakly. A star marks what is adsorbed. Each fragment is alone in its cell on a clean face, where a film that grows is crowded and rough. Energies are electronic, with no zero-point energy unless they say so. Against 15 barriers of small molecules on Ru, Rh, Ir and NiAl, derived from measurements (three are those of functionals that match molecular beams, one of them RPBE), the mean absolute error was 0.41 eV (46% of the mean size) in rev-vdW-DF2, 0.50 (55%) in r²SCAN+rVV10, 0.35 (39%) in optB88-vdW and 0.16 (18%) in RPBE. On average rev-vdW-DF2 put the 7 from the gas 0.56 eV (77%) too low, the 5 splittings on the surface 0.29 eV (31%) too low and the 3 recombinations 0.28 eV (22%) too high. In rev-vdW-DF2, 29 differences between them of over 0.2 eV (0.87 on average) were 58% off, and 86% had the right sign. So rev-vdW-DF2 missed our pass mark (0.2 eV and 25%, with differences under 50% off and 85% right in sign). RPBE met it. Trends between faces are barely tested. No measured case had a halogen, a precursor or a large ligand, or was on Mo or a silicide."], "members": [{"member": "C54-TiSi₂(131)", "rev-vdW-DF2": 1.14, "r²SCAN+rVV10": 1.18, "optB88-vdW": 1.16, "RPBE": 1.14}, {"member": "Ir(111)", "rev-vdW-DF2": 1.6, "r²SCAN+rVV10": 1.67, "optB88-vdW": 1.64, "RPBE": 1.63}, {"member": "Mo₃Si(110)", "rev-vdW-DF2": 1.14, "r²SCAN+rVV10": 1.13, "optB88-vdW": 1.05, "RPBE": 1.01}, {"member": "Mo₅Si₃(110)", "rev-vdW-DF2": 1.54, "r²SCAN+rVV10": 1.74, "optB88-vdW": 1.61, "RPBE": 1.67}, {"member": "Ru(10-15)", "rev-vdW-DF2": 0.71, "r²SCAN+rVV10": 0.71, "optB88-vdW": 0.74, "RPBE": 0.74}], "agreement": {"margin": 0.05, "all methods but RPBE": {"on_each_member's_sign": {"agree": 5, "disagree": 0}, "on_each_pair's_order": {"agree": 8, "disagree": 1, "too_close_to_tell": 1}}, "all methods": {"on_each_member's_sign": {"agree": 5, "disagree": 0}, "on_each_pair's_order": {"agree": 8, "disagree": 1, "too_close_to_tell": 1}}, "r²SCAN+rVV10 against rev-vdW-DF2": {"on_each_member's_sign": {"agree": 5, "disagree": 0}, "on_each_pair's_order": {"agree": 8, "disagree": 1, "too_close_to_tell": 1}, "mean_difference": 0.06, "mean_absolute_difference_as_percent_of_the_mean_size": 5.2, "mean_absolute_difference_in_changes_between_members_as_percent_of_their_mean_size": 22.5}, "optB88-vdW against rev-vdW-DF2": {"on_each_member's_sign": {"agree": 5, "disagree": 0}, "on_each_pair's_order": {"agree": 8, "disagree": 0, "too_close_to_tell": 2}, "mean_difference": 0.014, "mean_absolute_difference_as_percent_of_the_mean_size": 4.1, "mean_absolute_difference_in_changes_between_members_as_percent_of_their_mean_size": 15.6}, "RPBE against rev-vdW-DF2": {"on_each_member's_sign": {"agree": 5, "disagree": 0}, "on_each_pair's_order": {"agree": 8, "disagree": 0, "too_close_to_tell": 2}, "mean_difference": 0.012, "mean_absolute_difference_as_percent_of_the_mean_size": 5.2, "mean_absolute_difference_in_changes_between_members_as_percent_of_their_mean_size": 25.2}}}]}